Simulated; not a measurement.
{"formula": "RbZn4P3", "space_group": "P4/mmm", "property": "Seebeck coefficient against doping and temperature", "of": {"carriers": "electrons"}, "method": {"name": "Boltzmann equation at a constant relaxation time, on HSE06's bands with spin–orbit coupling, as our own script fitted them to its levels and r²SCAN's", "program": "The DFT code and BoltzTraP2 26.3.1", "known_error": "In our tests on 16 doped crystals with gaps under 1 eV in r²SCAN, it missed 66 measured coefficients by 20 μV/K in the median, and nine in ten by under 70. Our checks add no k-points between the lines that a note describes, so a value can occasionally be off by several times what they show, above all where many bands cross near an edge, as in a supercell."}, "notes": ["Each mass is that of one parabolic band with as many electrons and the same conductivity or Seebeck coefficient. Those are of the electrons alone, and count the undoped crystal's own among them.", "While one sign of carrier conducts, the coefficient depends on how the relaxation time changes with energy, and not on its length. The second set of values has scattering in proportion to the density of states, which in doped crystals missed measurements by more, nearly always falling short, and sometimes had the wrong sign.", "The highest power factor is sought among the dopings of 10¹⁷ to 10²¹ per cm³ that give the coefficient the carriers' own sign, and leave the Fermi level within 0.5 eV of the gap.", "Doping only moves the Fermi level in the static crystal's bands, which is crude at 10²¹ per cm³. Phonon drag and polarons are left out, and whether the crystal can be so doped or so heated isn't calculated."], "caution": "Some of these results are doubtful; see the notes after them.", "values": {"net_doping_per_cm3": [1e+18, 1e+19, 1e+20, 1e+21], "seebeck_coefficient_microvolt_per_K": {"300 K": [-415, -219, -49, null], "600 K": [-478, -280, -92, null], "900 K": [-476, -316, -125, null]}, "seebeck_coefficient_with_scattering_by_density_of_states_microvolt_per_K": {"300 K": [-400, -208, -42, null], "600 K": [-466, -269, -79, null], "900 K": [-490, -301, -105, null]}, "seebeck_coefficient_by_axis_microvolt_per_K": {"a": {"300 K": [-415, -219, -49, null], "600 K": [-478, -280, -92, null], "900 K": [-478, -316, -125, null]}, "c": {"300 K": [null, null, null, null], "600 K": [null, null, null, null], "900 K": [null, null, null, null]}}, "conductivity_over_relaxation_time_1e18_per_ohm_m_s": {"300 K": [0.11, 1.1, 10, null], "600 K": [0.1, 1.0, 9.7, null], "900 K": [0.11, 0.99, 9.3, null]}, "conductivity_over_relaxation_time_by_axis_1e18_per_ohm_m_s": {"a": {"300 K": [0.16, 1.6, 15, null], "600 K": [0.16, 1.6, 15, null], "900 K": [0.16, 1.5, 14, null]}, "c": {"300 K": [null, null, null, null], "600 K": [null, null, null, null], "900 K": [null, null, null, null]}}, "undoped_seebeck_coefficient_microvolt_per_K": {"600 K": -381, "900 K": -253}, "undoped_seebeck_coefficient_with_scattering_by_density_of_states_microvolt_per_K": {"600 K": -816, "900 K": -561}, "undoped_seebeck_coefficient_by_axis_microvolt_per_K": {"a": {"600 K": -391, "900 K": -264}, "c": {"600 K": null, "900 K": 757}}, "undoped_conductivity_over_relaxation_time_1e18_per_ohm_m_s": {"600 K": 0.001, "900 K": 0.037}, "undoped_conductivity_over_relaxation_time_by_axis_1e18_per_ohm_m_s": {"a": {"600 K": 0.0015, "900 K": 0.055}, "c": {"600 K": null, "900 K": 0.0012}}, "undoped_carriers_of_each_sign_per_cm3": {"600 K": 7000000000000000.0, "900 K": 2.8e+17}, "fermi_level_above_the_conduction_band_bottom_eV": {"300 K": [-0.06, 0.0, 0.15, null], "600 K": [-0.18, -0.05, 0.14, null], "900 K": [-0.3, -0.12, 0.13, null]}, "conductivity_mass_in_electron_masses": {"300 K": [0.26, 0.26, 0.28, null], "600 K": [0.27, 0.27, 0.29, null], "900 K": [0.28, 0.28, 0.3, null]}, "seebeck_mass_in_electron_masses": {"300 K": [0.54, 0.52, 0.36, null], "600 K": [0.44, 0.43, 0.35, null], "900 K": [0.39, 0.39, 0.34, null]}, "highest_power_factor_over_relaxation_time_1e10_W_per_m_K2_s": {"300 K": 5.7, "600 K": 11, "900 K": 16}, "doping_at_that_power_factor_per_cm3": {"300 K": 2e+19, "600 K": 4e+19, "900 K": 6e+19}, "seebeck_coefficient_at_that_power_factor_microvolt_per_K": {"300 K": -165, "600 K": -169, "900 K": -170}, "gap_of_these_bands_eV": 0.96}, "structure": {"cell": {"a": 4.033, "c": 10.14}, "sites": [["Rb", "1a", 0, 0, 0], ["Zn", "4i", 0, 0.5, 0.3444], ["P", "1b", 0, 0, 0.5], ["P", "2h", 0.5, 0.5, 0.2175]], "relaxed_in": "r²SCAN", "starting_structure": "a measured one from the Crystallography Open Database"}, "ground_state": {"method": "r²SCAN", "program": "dft", "energy_above_hull_meV_per_atom": 0, "magnetic_order": "none"}, "notes_on_the_results": {"notes": ["The bands are r²SCAN's, corrected by a fit to HSE06's own levels at 50 k-points. Near the edges the fit misses a point that is left out of it by about 4 meV, on average.", "The bands have a gap of 0.96 eV, against a gap of 0.46 eV in r²SCAN with spin–orbit coupling.", "Within 0.3 eV of their bottom, the conduction bands have minima at Γ (one valley).", "The sums count the calculated bands' states within 1.2 eV of the band edges, with BoltzTraP2's limit on the Fermi function's argument (fd._FD_XMAX) set to 60. For the second set, our script finds the mean squared velocity at each energy in bins of 0.005 meV, on up to eight randomly shifted k-meshes.", "BoltzTraP2 interpolated the bands from 834 k-points that symmetry leaves distinct, and misses further points near the edges by about 1 meV. The crystal's lattice planes lie up to 10.1 Å apart, so each k-point near a band edge was put on a line of 16 across the zone, at right angles to those planes. As a check, the sums were repeated with lines of half as many, and with a Fourier series that is smoother from one line to the next, each time with other random shifts. That changes the given tables of Seebeck coefficients and conductivities by 4% or less, with a coefficient's size taken as at least 86 μV/K and at most 500. The values along an axis are null wherever it conducts under 2% as well as the best, since the fit's errors of a few meV can exceed the bands' own dispersion along it.", "The undoped crystal's own electrons and holes change the coefficient by 10 μV/K or more up to 10¹⁸ per cm³ at 900 K, and the second set's often at heavier doping and lower temperature too. Those values hang on the gap, and on giving electrons and holes the same relaxation time.", "The undoped values hang on the gap, and the coefficient above all on the assumption that electrons and holes have the same relaxation time. At 600 K they hold only for a perfect crystal, since a real one's defects can outnumber so few carriers. At 300 K so few carriers cross the gap that they aren't given.", "A Seebeck coefficient is also null where the Fermi level would lie over 0.5 eV beyond the gap, which wasn't calculated.", "The values without an axis are for grains of all orientations side by side. It can conduct under 5% as well along c as it does at best, so the coefficient there is of little use, and a few carriers of the other sign can set it.", "The remaining notes are on the crystal's structure and ground state.", "Learned potentials relaxed some other structures of this formula and put them higher, and DFT didn't calculate them, so one may still be lower.", "In r²SCAN, a gap as narrow as this crystal's is often half the real one, or less."]}, "run_times": {"this_property": ["r²SCAN+SOC single point with band energies, 5 runs (8 atoms, 100 k-points): from 6 s (bands at 14 k-points) to 15 s (bands at 117 k-points) on 16 vCPUs (AMD EPYC), summing to 48 s.", "r²SCAN+SOC single point with band energies, 2 runs (8 atoms, 100 k-points): 13 s (bands at 10 k-points) and 14 s (bands at 9 k-points) on 4 vCPUs (AMD EPYC).", "Gaussian-process model of a hybrid's correction to the bands, 3 runs: 1 s each on 4 vCPUs (Intel Xeon), summing to 3 s.", "HSE06+SOC single point with band energies, 2 runs (8 atoms, 36 k-points, light settings): 44 s (bands at 18 k-points) and 46 s (bands at 22 k-points) on 16 vCPUs (AMD EPYC).", "r²SCAN+SOC single point with band energies, 4 runs (8 atoms, 100 k-points): from 30 s (bands at 143 k-points) to 31 s (bands at 144 k-points) on 16 vCPUs (Intel Xeon), summing to 2.0 min.", "BoltzTraP2, band interpolation and Boltzmann transport, 3 runs (8 atoms, 6 bands): from 24 s (834 irreducible k-points) to 29 s (533 irreducible k-points) on 4 vCPUs (AMD EPYC), summing to 79 s.", "BoltzTraP2, band interpolation and search for valleys (8 atoms, 6 bands, 266 irreducible k-points): 11 s on 4 vCPUs (AMD EPYC).", "Together these used 77 vCPU-minutes."]}}